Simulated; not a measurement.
{"formula": "SrCd2Sb2", "space_group": "P-3m1", "property": "the band gap in LAK, TASK, mTASK or HLE17, semilocal stand-ins for a hybrid", "method": {"name": "a meta-GGA made for gaps, starting from the crystal as relaxed in r²SCAN+rVV10", "program": "VASP 6.6.1", "settings": {"functional": "TASK"}, "run_in": "TASK", "in_general": "Each meta-GGA is self-consistent on the ground state's structure and magnetic order, without spin–orbit coupling. Against measured gaps, our mean signed errors for s–p semiconductors and for insulators over 4.5 eV were: TASK +0.1 and −0.5 eV, mTASK +0.4 and +0.5, LAK −0.2 and −2.4, HLE17 −0.3 and −1.7, and r²SCAN −0.6 and −2.5. All were low for oxides with empty d shells, and TASK averaged −0.7 in oxides and fluorides. VASP gives the levels, and our own scripts find the band edges. Any check in GPAW calls Libxc through a wrapper of our own for LAK and HLE17, and makes some of its PAW files afresh."}, "structure": {"cell": {"a": 4.723, "c": 7.816}, "sites": [["Sr", "1a", 0, 0, 0], ["Cd", "2d", "1/3", "2/3", 0.3691], ["Sb", "2d", "1/3", "2/3", 0.7496]], "relaxed_in": "r²SCAN+rVV10", "starting_structure": "a measured one from the Crystallography Open Database"}, "values": {"band_gap_in_TASK_in_eV": 0.69, "excess_of_the_least_direct_gap_over_the_band_gap_in_TASK_in_eV": 0.02}, "notes_on_the_results": {"notes": ["Band gap in TASK, by VASP, on the structure that r²SCAN+rVV10 gave: 0.69 eV, indirect, from Γ to a point near k = (0, 0, 0.16). At their nearest, the two edges' k-points lie 0.13 Å⁻¹ apart. The least direct gap is 0.71 eV, at Γ. Here k is in the reciprocal axes of the conventional cell.", "Band gap in r²SCAN+rVV10 itself, by our DFT code in the ground state: 0.38 eV, indirect, from Γ to a point near k = (0, 0, 0.18)."]}, "run_times": {"this_calculation": ["VASP, TASK ground state and band-edge search (5 atoms, 144 k-points): 3.1 min on 16 vCPUs (AMD EPYC)."]}}